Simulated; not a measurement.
{"formula": "AlF3", "space_group": "Pm-3m", "property": "spin–orbit splittings at the band edges", "method": {"name": "r²SCAN with spin–orbit coupling", "program": "dft", "known_error": "In our tests on 11 semiconductors with no atom heavier than tellurium, r²SCAN's split-off energies were typically 5% under the measured ones (in Carrier and Wei, arXiv:cond-mat/0403409), while its gaps are usually too narrow, and its spin splittings have had only one test against measurement (Sakano et al., arXiv:1205.3005)."}, "notes": ["The bands, and so the gap, were made self-consistent with spin–orbit coupling, with no atom moved.", "The crystal has an inversion, which with time reversal keeps every level twofold, so no band's spins are split.", "The remaining notes are on the crystal's structure and ground state.", "A real form can lie above another if it is made at high pressure or temperature. DFT can also misrank two forms, as r²SCAN puts rutile above anatase, and hcp Co above bcc.", "The gap of a halide in r²SCAN is typically 25 to 35% too narrow, by our tests."], "values": {"r²SCAN_gap_without_the_coupling_eV": 8.66, "r²SCAN_gap_with_the_coupling_eV": 8.65, "valence_top_at": "R", "conduction_bottom_at": "Γ", "valence_split_off_energy_eV": 0.034, "valence_spin_splitting_meV": 0, "valence_spin_splitting_coefficient_α_eV_Å": 0, "conduction_spin_splitting_meV": 0, "conduction_spin_splitting_coefficient_α_eV_Å": 0}, "measured": ["Measured on AlF3 (R-3c): band gap 11.0 eV (approximate value)."], "structure": {"cell": {"a": 3.596}, "sites": [["Al", "1a", 0, 0, 0], ["F", "3d", 0.5, 0, 0]], "relaxed_in": "r²SCAN", "starting_structure": "a calculated one from the Materials Project"}, "ground_state": {"method": "r²SCAN", "program": "dft", "energy_above_hull_meV_per_atom": 10, "magnetic_order": "none"}, "notes_on_the_results": {"notes": ["Without the coupling, the valence edge at R is a threefold level. With it, the edge there is fourfold, counting spins, and a twofold level lies 34 meV lower, which is the split-off energy.", "Without the coupling, the conduction edge isn't a threefold level that lies clear of the other bands, so it gets no split-off energy.", "The remaining notes are on the crystal's structure and ground state.", "The crystal's relaxation began in space group P321 with 12 atoms in the primitive cell, and ended within 0.03 Å of the higher symmetry of space group Pm-3m.", "The crystal lies 10 meV per atom above another structure of this formula, a measured one (COD 1000467) in space group R-3c."]}, "run_times": {"this_property": ["r²SCAN+SOC single point with band energies (4 atoms, 256 k-points, with a search for the band edges over many further k-points): 6 s on 4 vCPUs (AMD EPYC)."]}}